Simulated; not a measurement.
{"material": "amorphous Si₅₅N₄₅ at 2.652 g/cm³", "family": "covalent amorphous films", "design": {"base": "Si", "second": "N", "second_percent": 45, "third": null, "third_percent": 0, "fourth": null, "fourth_percent": 0, "packing": 94}, "nominal_atomic_percent": {"N": 45.0, "Si": 55.0}, "method": "One cell of this glass, which learned potentials quenched from the melt and DFT then relaxed. One cell's values scatter about the glass's. Springs hindered gas molecules from forming while it was hot, and where there is Si they also hinder any O from bonding to C or H. The density is an input. So fast a quench leaves far more dangling bonds than a real film has, and the composition may really crystallise or unmix. VASP then calculated the cells in r²SCAN+rVV10 at one k-point, without spin. A cell counts as relaxed if no force is over 0.15 eV/Å. A learned potential proposes how the ions follow a strain or a field, and directions in which it slides are pinned. That can leave one cell's modulus a fifth too high. The moduli are Voigt's averages, an upper bound. Neighbours are counted within 0.4 Å of the sum of their covalent radii but not across four-membered rings, and their means are over the atoms other than hydrogen. The mean bond length averages each kind of bond's median, and leaves out bonds to hydrogen. The formation energy is from the elements' crystals and molecules, whose runs had their own cutoff and k-meshes, with no correction. The electrons' responses are plain r²SCAN's. The spectrum is of independent electrons on a finer mesh, with the empty bands raised by HSE06's shift. The index is at 633 nm, from ε∞ in a finite field, with that spectrum's dispersion. A defect's absorption can pull a cell's index below √ε∞.", "check_against_measurements": {"summary": "Against measurements on deposited films, at their measured densities, this method's mean error, and its root-mean-square error in a change, were: Young's modulus 15% high and 31% (9 cases, and 4 with no value); index 31% high and 76% (10 cases, and 7 with no value); dielectric constant κ 4% low and 23% (13 cases, and 1 with no value). Over amorphous materials of all sorts, they were 1% high and 2% for 50 bond lengths, and 1% high and 13% for 53 coordination numbers. The index did no better than predicting no change. No formation energy or thermal conductivity was compared.", "properties": {"Young's modulus": {"bar": "missed, with an error in a change of 31%, against a bar of 22% and 143% for predicting no change", "least_change_taken_as_resolved": "37%"}, "dielectric constant κ": {"bar": "missed, with an error in a change of 23%, against a bar of 15% and 40% for predicting no change", "least_change_taken_as_resolved": "27%"}, "mean bond length": {"bar": "missed, with an error in a change of 2.7% among films, against a bar of 2% and 22% for predicting no change", "least_change_taken_as_resolved": "4%"}, "mean coordination number": {"bar": "missed, with an error in a change of 13% (15% among films), against a bar of 10% and 69% for predicting no change", "least_change_taken_as_resolved": "17%"}}, "failed": {"refractive index": "an error in a change of 76%, against a bar of 3.5% and 18% for predicting no change"}}, "atoms_in_the_cell": {"N": 44, "Si": 54}, "density_g_per_cm3": 2.652, "youngs_modulus_gpa": 191.467, "mean_coordination": 3.49, "mean_bond_length_angstrom": 1.893, "formation_energy_ev_per_atom": -0.731, "pressure_gpa": -2.85, "bulk_modulus_gpa": 116.491, "shear_modulus_gpa": 78.082, "failures": [], "structure_from_the_learned_potential": {"cubic_cell_side_angstrom": 11.012, "positions_angstrom": {"N": [[5.626, 1.402, 0.176], [2.313, 10.2, 2.983], [7.675, 5.094, 8.729], [4.005, 10.161, 0.62], [4.982, 10.526, 8.923], [8.098, 8.482, 1.694], [9.242, 7.275, 3.846], [5.31, 3.416, 1.676], [10.959, 6.66, 1.9], [1.034, 5.208, 8.166], [7.664, 3.184, 2.113], [7.84, 10.785, 4.42], [2.338, 7.153, 6.337], [3.361, 1.537, 1.846], [1.005, 7.979, 4.117], [0.202, 0.369, 4.581], [4.36, 9.204, 6.835], [7.759, 6.142, 5.99], [9.727, 6.778, 8.946], [6.864, 7.271, 10.275], [5.412, 8.103, 1.59], [1.04, 7.611, 10.501], [6.79, 3.589, 6.649], [9.345, 2.376, 4.183], [10.615, 9.471, 2.399], [8.653, 1.491, 6.673], [9.038, 0.246, 0.762], [7.39, 5.77, 1.989], [0.603, 1.14, 1.909], [6.536, 7.573, 3.982], [3.861, 8.126, 4.157], [2.29, 9.463, 8.83], [6.819, 9.965, 10.782], [6.493, 1.823, 4.636], [7.27, 10.081, 7.184], [0.673, 9.35, 6.529], [5.136, 10.363, 3.219], [2.614, 7.789, 1.706], [9.609, 4.318, 7.093], [6.054, 4.681, 4.204], [4.991, 6.52, 6.141], [4.005, 7.722, 10.227], [10.502, 6.858, 6.287], [9.504, 9.164, 10.527]], "Si": [[8.244, 6.332, 9.777], [10.488, 5.755, 7.645], [1.064, 3.998, 9.509], [3.45, 2.871, 5.862], [4.322, 3.56, 7.999], [7.727, 0.596, 7.925], [8.358, 9.714, 5.77], [6.803, 8.424, 0.565], [6.476, 1.966, 1.653], [7.835, 7.235, 2.846], [7.927, 4.792, 7.047], [2.628, 1.353, 7.581], [0.325, 0.969, 8.043], [5.306, 10.802, 10.61], [9.3, 3.063, 2.603], [10.664, 7.843, 3.086], [8.135, 1.431, 5.01], [10.626, 10.603, 6.019], [6.457, 4.401, 2.532], [4.279, 2.45, 0.664], [2.974, 2.702, 9.606], [10.254, 2.513, 9.703], [3.948, 8.412, 0.765], [1.464, 4.381, 0.764], [0.685, 9.647, 8.24], [5.474, 7.394, 9.233], [8.958, 7.319, 5.553], [6.426, 0.437, 3.515], [10.168, 1.574, 0.992], [7.861, 3.642, 9.723], [8.406, 5.051, 0.666], [5.801, 3.258, 5.236], [1.396, 6.781, 0.968], [10.029, 2.617, 6.884], [8.401, 10.588, 10.216], [10.59, 8.143, 9.655], [3.877, 7.822, 5.864], [6.273, 6.216, 5.062], [11.01, 2.13, 4.806], [10.471, 4.934, 1.754], [3.537, 10.276, 7.979], [2.431, 8.486, 3.293], [1.711, 3.643, 4.254], [2.437, 7.864, 9.468], [2.412, 6.281, 7.853], [1.884, 2.381, 2.224], [3.692, 10.895, 2.181], [6.411, 2.554, 8.118], [5.808, 9.344, 7.868], [5.297, 8.576, 3.28], [0.666, 10.782, 2.982], [4.687, 5.801, 7.742], [0.867, 7.799, 5.816], [9.388, 9.585, 1.224]]}}, "structure_relaxed_by_dft": {"cubic_cell_side_angstrom": 11.012, "positions_angstrom": {"N": [[5.616, 1.391, 0.183], [2.313, 10.207, 2.98], [7.649, 5.104, 8.725], [4.004, 10.152, 0.617], [4.993, 10.523, 8.914], [8.107, 8.477, 1.701], [9.244, 7.284, 3.864], [5.324, 3.42, 1.648], [10.939, 6.671, 1.905], [1.033, 5.179, 8.159], [7.674, 3.172, 2.12], [7.844, 10.785, 4.417], [2.349, 7.131, 6.35], [3.363, 1.545, 1.839], [1.007, 7.989, 4.13], [0.212, 0.411, 4.581], [4.372, 9.183, 6.851], [7.767, 6.136, 5.977], [9.724, 6.782, 8.949], [6.869, 7.283, 10.278], [5.414, 8.105, 1.598], [1.047, 7.602, 10.521], [6.763, 3.584, 6.651], [9.364, 2.387, 4.182], [10.618, 9.481, 2.422], [8.644, 1.498, 6.67], [9.035, 0.254, 0.775], [7.407, 5.762, 1.987], [0.607, 1.14, 1.875], [6.537, 7.563, 3.978], [3.861, 8.13, 4.168], [2.315, 9.43, 8.838], [6.815, 9.966, 10.795], [6.506, 1.826, 4.611], [7.278, 10.076, 7.166], [0.691, 9.351, 6.535], [5.137, 10.361, 3.217], [2.615, 7.786, 1.718], [9.591, 4.321, 7.105], [6.056, 4.678, 4.201], [5.006, 6.516, 6.154], [4.014, 7.69, 10.233], [10.508, 6.857, 6.293], [9.501, 9.169, 10.539]], "Si": [[8.244, 6.322, 9.789], [10.487, 5.759, 7.651], [1.058, 3.992, 9.518], [3.452, 2.862, 5.833], [4.263, 3.606, 7.964], [7.697, 0.614, 7.91], [8.364, 9.709, 5.76], [6.807, 8.424, 0.576], [6.479, 1.964, 1.649], [7.845, 7.228, 2.852], [7.906, 4.792, 7.046], [2.633, 1.329, 7.539], [0.32, 0.924, 7.976], [5.302, 10.792, 10.607], [9.314, 3.083, 2.609], [10.663, 7.849, 3.101], [8.151, 1.431, 4.997], [10.636, 10.608, 6.013], [6.462, 4.398, 2.532], [4.272, 2.456, 0.642], [2.956, 2.669, 9.573], [10.2, 2.568, 9.699], [3.947, 8.407, 0.766], [1.487, 4.381, 0.774], [0.706, 9.63, 8.261], [5.482, 7.422, 9.236], [8.962, 7.332, 5.575], [6.423, 0.438, 3.521], [10.177, 1.58, 0.966], [7.799, 3.647, 9.722], [8.423, 5.038, 0.668], [5.783, 3.246, 5.224], [1.399, 6.773, 0.989], [10.003, 2.631, 6.874], [8.387, 10.576, 10.238], [10.595, 8.137, 9.668], [3.884, 7.808, 5.873], [6.275, 6.206, 5.06], [0.02, 2.178, 4.815], [10.492, 4.936, 1.789], [3.537, 10.27, 7.975], [2.43, 8.495, 3.302], [1.713, 3.691, 4.234], [2.442, 7.835, 9.473], [2.416, 6.251, 7.858], [1.882, 2.393, 2.227], [3.692, 10.9, 2.175], [6.364, 2.551, 8.107], [5.825, 9.331, 7.87], [5.3, 8.572, 3.288], [0.668, 10.803, 2.985], [4.724, 5.813, 7.762], [0.881, 7.797, 5.831], [9.392, 9.588, 1.246]]}}, "run_times": ["melt and quenches on learned NEPs in LAMMPS, and an anneal on PET-MAD-S 1.6, 6 runs (98 to 102 atoms): 5,178 to 5,794 s each on 4 vCPUs (AMD EPYC).", "r²SCAN+rVV10 relaxation in VASP, 6 runs (98 to 102 atoms): 382 to 830 s each on 16 vCPUs (AMD EPYC, Intel Xeon).", "r²SCAN response to a field in VASP, 3 runs (98 to 102 atoms): 2,168 to 5,906 s each on 16 vCPUs (AMD EPYC).", "r²SCAN+rVV10 force constants in VASP, 2 runs (98 to 102 atoms): 495 to 640 s each on 16 vCPUs (AMD EPYC).", "r²SCAN+rVV10 elastic constants in VASP, 6 runs (98 to 102 atoms): 745 to 1,150 s each on 16 vCPUs (AMD EPYC, Intel Xeon).", "HSE06 levels in VASP, 4 runs (98 to 102 atoms): 77 to 138 s each on 16 vCPUs (AMD EPYC, Intel Xeon).", "r²SCAN optical spectrum in VASP, 4 runs (98 to 102 atoms): 387 to 855 s each on 16 vCPUs (AMD EPYC).", "r²SCAN response to a field in VASP, with no result: 110 s on 16 vCPUs (AMD EPYC).", "r²SCAN response to a field in VASP (again, by damped steps, as the Born charges had missed their sum rule), with no result: 4,696 s on 16 vCPUs (AMD EPYC).", "r²SCAN response to a field in VASP (again, by damped steps, as the Born charges had missed their sum rule) (102 atoms): 3,271 s on 16 vCPUs (AMD EPYC)."]}